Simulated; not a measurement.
{"formula": "NaInCr2O8·2H2O", "space_group": "C2/m", "property": "elastic stiffness", "method": {"name": "r²SCAN, from the stresses under strains of about 1% with the atoms relaxed, at 0 K", "program": "dft", "known_error": "In our tests of r²SCAN on semiconductors and insulators without moments, the bulk modulus was typically 6% from the measured one (167 crystals), and the shear modulus 4%, mostly too high (57)."}, "notes": ["The constants are the independent ones, in Voigt's notation, with x along a and y in the plane of a and b.", "The first three moduli are a polycrystal's, as Hill's means of Reuss's and Voigt's bounds, and they give the sound speeds and the Debye temperature. The hydrostatic bulk modulus is a single crystal's, in the limit of zero pressure. The minimum conductivity is Cahill's estimate of what vibrations alone would carry in the same solid fully disordered, at high temperature, and isn't the crystal's.", "An elastically stable crystal can still have unstable vibrations.", "The remaining notes are on the crystal's structure and ground state.", "In a chromate or an alkali metal's vanadate, the gap in r²SCAN can be too wide, as four were by 15 to 23% in our tests."], "structure": {"cell": {"a": 10.773, "b": 5.608, "c": 7.323, "beta": 112.5}, "sites": [["Na", "2a", 0, 0, 0], ["In", "2c", 0, 0, 0.5], ["Cr", "4i", 0.386, 0, 0.1765], ["O", "4i", 0.2104, 0, 0.5601], ["O", "4i", 0.251, 0, 0.2222], ["O", "4i", 0.3483, 0, 0.943], ["O", "8j", 0.0232, 0.2547, 0.7278], ["H", "4i", 0.2456, 0, 0.4548], ["H", "4i", 0.2796, 0, 0.6944]], "relaxed_in": "r²SCAN", "starting_structure": "a measured one from the Crystallography Open Database"}, "values": {"bulk_modulus_GPa": 45.0, "shear_modulus_GPa": 20.9, "young_modulus_GPa": 54.2, "poisson_ratio": 0.3, "elastically_stable": true, "elastic_constants_GPa": {"C11": 50.8, "C12": 17.6, "C13": 33.3, "C22": 114, "C23": 40.1, "C33": 105, "C44": 23.8, "C55": 20.2, "C66": 13.2, "C15": -9.6, "C25": 2.1, "C35": 3.5, "C46": 3.9}, "density_g_per_cm3": 3.3, "hydrostatic_bulk_modulus_GPa": 39.8, "bulk_modulus_bounds_GPa": [39.8, 50.2], "shear_modulus_bounds_GPa": [18.4, 23.4], "universal_anisotropy_index": 1.6, "bulk_over_shear_modulus": 2.16, "young_moduli_along_x_y_z_GPa": [34.2, 97.9, 71.8], "linear_compressibilities_along_x_y_z_per_TPa": [18.5, 5.28, 1.39], "longitudinal_sound_speed_km_per_s": 4.7, "transverse_sound_speed_km_per_s": 2.52, "mean_sound_speed_km_per_s": 2.81, "debye_temperature_K": 372, "minimum_lattice_thermal_conductivity_W_per_m_K": 1.1}, "ground_state": {"method": "r²SCAN", "program": "dft", "energy_above_hull_meV_per_atom": 0, "magnetic_order": "none"}, "run_times": {"this_property": ["r²SCAN relaxation in a fixed cell for the elastic constants, 9 runs (18 atoms, 100 k-points): from 10 s (2 steps) to 26 s (6 steps) on 16 vCPUs (AMD EPYC), summing to 2.8 min."]}}